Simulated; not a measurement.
{"property": "formation energy and charge levels of a defect in a 2D semiconductor or insulator", "host": "monolayer WSe₂ (2H)", "formula": "WSe2", "defect": "P on a site of W", "symbol": "P_W", "series": ["Atoms on a site of W, in monolayer WSe₂, with what is put in changing", "Monolayers with P on the site of a cation, with the host changing"], "method": "Plane-wave PAW DFT in our DFT code, on a free-standing monolayer that repeats only in its plane, with no symmetry and no vibrations. r²SCAN+rVV10 made 84 rough relaxations in a cell of 48 sites at one k-point, from different sites, remade bonds, random moves and net spins, and from the lowest neutral shapes among 120 relaxations in the learned potential PET-MAD and in another. r²SCAN+rVV10 relaxed the lowest few at each charge in the main cell of 108 sites at Γ, and HSE06, which has no dispersion here, relaxed the lowest few of those, and each charge's shape at the next. r²SCAN+rVV10 also tried HSE06's lowest. rev-vdW-DF2 relaxed only r²SCAN+rVV10's lowest, or failing that HSE06's. Each of these three functionals has its own lattice, which is held. Forces were brought under 0.025 eV/Å. The charges from −2 to +2 were tried. The screened hybrid is a single point on HSE06's structure. It is r²SCAN with a share of exact exchange that follows the sheet's calculated screening, from 6% at short range to 100% at long range. Spin–orbit coupling is only in the values that name it, which are single points with any moment along the normal. Each listed charge's lowest state in the main cell was tested by our DFT code's search for lower electronic states. A charged cell is corrected to a lone defect by our own form of the dielectric-slab correction (after Komsa and others, Phys. Rev. X 4, 031044), with r²SCAN+rVV10's static polarisabilities and the far atoms' potentials.", "lab_check_and_known_error": "This kind missed its lab check for levels, sites and ionisation energies, and passed it for the type of doping. The levels were measured by tunnelling in Mo and W dichalcogenides on substrates, while these sheets are free, and are themselves uncertain by 0.1 to 0.35 eV. With spin–orbit shifts added, HSE06's one-electron levels missed 21 measured depths by 0.30 eV on average (14% of the gap, against a mark of 10%), mostly by being shallower, and ordered 87% of clearly different pairs rightly. Its charge transition levels missed 12 by 0.29 eV (15%), the screened hybrid's by 0.27 (14%), and both ordered only 55% rightly. HSE06 had the measured type of doping in 24 of 26 cases, and the site, shape or spin in 10 of 14, some of them measured on thicker crystals, and two hosts' ionisation energies missed by 3% on average. Before doubtful measurements were set aside those were 25 of 29, 10 of 15 and, for three hosts, 6%. No formation energy was checked against a measurement. In r²SCAN+rVV10, and mostly in Mo and W dichalcogenides, a cell about twice as large moved formation energies and levels by 0.02 eV on average (under 1% of the mean energy or gap), though a shallow carrier's can move by 0.2. In that functional VASP repeated 49 formation energies to 0.02 eV on average (0.7% of their mean size), and 99 levels to under 0.01 eV (0.3% of the gap). In 59 cases from across this kind, a search with three times the starts found an HSE06 state that was over 0.1 eV lower (4% of a typical gap) at 10 of 195 charges, by up to 0.85 eV, though at none in a Mo or W dichalcogenide.", "definitions": "A defect counts as named while its guests stay near their sites and no other atom leaves its own by most of a bond. Other defects of the same atoms, such as swaps, weren't searched in full. Charge transition levels are thermodynamic, between the lowest shapes and spins found at each charge, and include the weakly screened energy of charging a sheet in vacuum. Of the band gaps, only the screened hybrid's and G₀W₀'s have that energy too, so a level just beyond another method's edge (a negative depth) can be inside a free sheet's gap. The screened hybrid's depths can be a few tenths of an eV too large, as its gap is mostly wider than G₀W₀'s and lacks spin–orbit coupling. A substrate or a dielectric would narrow the gap, and make donors and acceptors shallower. A carrier spreads over the cell if its mean weight on the outer half of the atoms is over 60% of that on all. A charge that is only such a carrier isn't counted, and a method that doesn't hold a charge has no value for its levels. A defect that is positive at mid-gap acts as a donor, and one that is negative as an acceptor, while a neutral one may still be a deep trap. There two charges are given where a level lies within 0.1 eV, and a neutral defect's spread carrier counts as given up. The screening length is 2π times the in-plane polarisability. One-electron levels are Kohn–Sham eigenvalues above that method's valence band, aligned by the far atoms with no charge correction. They're among the ten bands on either side of the last filled one, less those that spread over the cell. Without spin or spin–orbit coupling each holds two electrons. HSE06's solid reservoirs have r²SCAN+rVV10's cells, which are scaled to its own minimum unless they hold layers, chains or molecules. In a limit that is rich in one of the host's elements, the monolayer sets the other's, and no further compound is considered. A method in which the monolayer is unstable against its elements has no such limits. Heights count from the bent sheet, and nearest atoms are in Å from the defect's middle, with z along the normal. Moments are Hirshfeld's. A small v is a vacancy.", "notes": ["P_W(+1) is counted, in r²SCAN+rVV10 and the runs that start from it, with a net spin of 0 μB.", "P_W(+1) has another spin within 0.05 eV in HSE06, so its spin is undecided.", "In HSE06 the level to the charge +2 lies well inside the valence band, and isn't listed."], "host_values": {"lattice_constants_Å": {"HSE06": [3.287], "r²SCAN+rVV10": [3.299], "rev-vdW-DF2": [3.304]}, "bonds_in_HSE06_Å": {"W–Se": [2.52]}, "band_gap_eV": {"HSE06": 2.08, "screened hybrid": 2.58, "r²SCAN+rVV10": 1.7, "rev-vdW-DF2": 1.6, "r²SCAN+rVV10 with spin–orbit coupling": 1.41, "G₀W₀ from r²SCAN, on HSE06's structure": 2.35}, "valence_band_from_the_vacuum_eV": {"HSE06": -5.47, "screened hybrid": -5.77, "r²SCAN+rVV10": -5.34, "rev-vdW-DF2": -5.31, "r²SCAN+rVV10 with spin–orbit coupling": -5.09}, "static_screening_length_in_r²SCAN+rVV10_Å": 44.1, "formation_energy_eV_per_formula_unit": {"HSE06": -1.94, "r²SCAN+rVV10": -1.62, "rev-vdW-DF2": -1.48}}, "formation_energy_when_neutral_eV": {"from black P and bcc W": {"HSE06": 4.65, "r²SCAN+rVV10": 4.27, "rev-vdW-DF2": 4.03}, "on the two limits": "They are lower bounds, since a guest's own compounds with the host's elements may form first, which can raise them by several eV.", "W-rich, with P from black P": {"HSE06": 4.65, "r²SCAN+rVV10": 4.27, "rev-vdW-DF2": 4.03}, "Se-rich, with P from black P": {"HSE06": 2.71, "r²SCAN+rVV10": 2.65, "rev-vdW-DF2": 2.55}}, "charge_with_the_Fermi_level_at_mid_gap": {"HSE06": "0 or -1", "screened hybrid": "0 or -1", "r²SCAN+rVV10": "0 or -1", "rev-vdW-DF2": "0 or -1"}, "charges_stable_within_the_gap": {"HSE06": [1, 0, -1], "screened hybrid": [1, 0, -1]}, "charge_transition_levels": [{"transition": "(+1/0)", "caution": "Some of these results are doubtful; see the notes after them.", "from_the_vacuum_eV": {"HSE06": -5.31, "screened hybrid": -5.32, "r²SCAN+rVV10": -5.34, "rev-vdW-DF2": -5.33, "r²SCAN+rVV10 with spin–orbit coupling": -5.25}, "above_the_valence_band_eV": {"HSE06": 0.17, "screened hybrid": 0.44, "r²SCAN+rVV10": 0.01, "rev-vdW-DF2": -0.01, "r²SCAN+rVV10 with spin–orbit coupling": -0.16}, "below_the_conduction_band_eV": {"HSE06": 1.91, "screened hybrid": 2.13, "r²SCAN+rVV10": 1.69, "rev-vdW-DF2": 1.61, "r²SCAN+rVV10 with spin–orbit coupling": 1.57}, "notes_on_the_results": {"caution": ["At the charge +1, r²SCAN+rVV10 has another shape or spin than HSE06, and rev-vdW-DF2 starts from that."]}}, {"transition": "(0/-1)", "from_the_vacuum_eV": {"HSE06": -4.43, "screened hybrid": -4.44, "r²SCAN+rVV10": -4.45, "rev-vdW-DF2": -4.49, "r²SCAN+rVV10 with spin–orbit coupling": -4.41}, "above_the_valence_band_eV": {"HSE06": 1.04, "screened hybrid": 1.33, "r²SCAN+rVV10": 0.89, "rev-vdW-DF2": 0.83, "r²SCAN+rVV10 with spin–orbit coupling": 0.68}, "below_the_conduction_band_eV": {"HSE06": 1.03, "screened hybrid": 1.25, "r²SCAN+rVV10": 0.81, "rev-vdW-DF2": 0.77, "r²SCAN+rVV10 with spin–orbit coupling": 0.73}}, {"transition": "(-1/-2)", "from_the_vacuum_eV": {"HSE06": -2.98, "screened hybrid": -3.03, "r²SCAN+rVV10": -3.06, "rev-vdW-DF2": -3.16, "r²SCAN+rVV10 with spin–orbit coupling": -3.06}, "above_the_valence_band_eV": {"HSE06": 2.49, "screened hybrid": 2.74, "r²SCAN+rVV10": 2.29, "rev-vdW-DF2": 2.16, "r²SCAN+rVV10 with spin–orbit coupling": 2.03}, "below_the_conduction_band_eV": {"HSE06": -0.42, "screened hybrid": -0.16, "r²SCAN+rVV10": -0.58, "rev-vdW-DF2": -0.56, "r²SCAN+rVV10 with spin–orbit coupling": -0.62}}], "agreement_of_the_methods": "HSE06, r²SCAN+rVV10 and rev-vdW-DF2 agree on the sign of the formation energy from the elements, and span 0.62 eV, or 13% of the largest. HSE06, screened hybrid, r²SCAN+rVV10 and rev-vdW-DF2 agree on its charge at mid-gap, though a level lies close to there. From the vacuum, the 4 functionals' (+1/0) levels span 0.03 eV, or 1% of HSE06's gap. From the vacuum, the 4 functionals' (0/-1) levels span 0.06 eV, or 3% of HSE06's gap. From the vacuum, the 4 functionals' (-1/-2) levels span 0.18 eV, or 9% of HSE06's gap.", "states": [{"charge": 1, "method": "HSE06", "net_spin_μB": 2, "structure": "One P lies 0.26 Å along the normal and 0.80 Å sideways from a site of W, with 5 Se at 2.36 (×2), 2.40 (×2) and 2.64 Å and 2 W at 2.69 Å. From it, that site's other neighbours are 1 Se at 3.57 Å.", "largest_moments_μB": ["Se 0.40", "W 0.31", "W 0.31", "W 0.25", "W 0.25"], "Bader_charges_e": ["P +0.22"], "one_electron_levels_in_the_gap_eV": {"HSE06": ["0.11: up, filled, 70% on W, 29% on Se", "1.46: up, empty, 60% on Se, 30% on W, 10% on P", "1.78: up, empty, 75% on W, 24% on Se", "2.06: up, empty, 54% on W, 45% on Se", "0.68: down, empty, 65% on Se, 31% on W", "0.80: down, empty, 68% on W, 30% on Se", "1.69: down, empty, 53% on Se, 40% on W, 7% on P"], "r²SCAN+rVV10 with spin–orbit coupling": ["0.24 (×2): empty", "0.96 (×2): empty", "1.26 (×2): empty"]}, "charge_correction_eV": 0.74, "nearest_atoms": ["P 0.00 0.00 -0.29", "Se -2.15 -1.24 -1.20", "Se 1.07 -1.46 -1.81", "Se -0.73 1.65 -1.81", "Se 0.89 -1.37 1.46", "Se -0.75 1.46 1.46", "W 2.66 -0.37 -0.11", "W 1.01 2.49 -0.11", "Se -2.48 -1.43 1.83", "W -4.07 -0.43 0.14", "W -2.41 -3.31 0.14", "W -2.37 2.55 -0.06", "W 1.02 -3.33 -0.06", "Se 2.66 1.53 -1.78", "Se 2.60 1.50 1.59"], "next_states_found": [{"higher_by_eV": {"HSE06": 0.03}, "net_spin_μB": 0, "structure": "One P lies 0.27 Å along the normal and 0.77 Å sideways from a site of W, with 5 Se at 2.35 (×2), 2.39 (×2) and 2.66 Å and 2 W at 2.71 Å. From it, that site's other neighbours are 1 Se at 3.60 Å. Its moments are opposed (a broken-symmetry state), so this isn't a true gap between multiplets."}, {"higher_by_eV": {"HSE06": 0.06}, "net_spin_μB": 0, "structure": "One P lies 0.29 Å along the normal and 0.75 Å sideways from a site of W, with 5 Se at 2.36 (×2), 2.41, 2.44 and 2.70 Å and 2 W at 2.71 Å. From it, that site's other neighbours are 1 Se at 3.61 Å."}]}, {"charge": 0, "method": "HSE06", "net_spin_μB": 1, "structure": "One P lies 0.24 Å along the normal and 0.76 Å sideways from a site of W, with 5 Se at 2.36, 2.39 (×3) and 2.66 Å and 2 W at 2.71 Å. From it, that site's other neighbours are 1 Se at 3.57 Å.", "largest_moments_μB": ["W 0.36", "W 0.24", "W 0.14", "Se 0.06"], "Bader_charges_e": ["P +0.24"], "one_electron_levels_in_the_gap_eV": {"HSE06": ["0.17: up, filled, 57% on Se, 40% on W", "0.28: up, filled, 67% on W, 31% on Se", "1.60: up, empty, 58% on Se, 34% on W, 8% on P", "1.90: up, empty, 74% on W, 24% on Se", "0.32: down, filled, 55% on Se, 41% on W", "0.93: down, empty, 60% on W, 37% on Se", "1.74: down, empty, 53% on Se, 40% on W, 7% on P"], "r²SCAN+rVV10 with spin–orbit coupling": ["0.10: filled", "0.15: filled", "0.41: empty", "1.01: empty", "1.10: empty"]}, "nearest_atoms": ["P 0.00 0.00 -0.27", "Se -2.11 -1.29 -1.23", "Se 0.89 -1.40 1.45", "Se -0.69 1.67 -1.79", "Se 1.10 -1.47 -1.79", "Se -0.69 1.49 1.48", "W 1.05 2.49 -0.10", "W 2.68 -0.39 -0.10", "Se -2.46 -1.45 1.88", "W -4.01 -0.47 0.15", "W -2.35 -3.32 0.10", "W 1.06 -3.34 -0.07", "W -2.32 2.57 -0.05", "Se 2.69 1.52 -1.77", "Se 2.64 1.49 1.59"]}, {"charge": -1, "method": "HSE06", "net_spin_μB": 0, "structure": "One P lies 0.21 Å along the normal and 0.78 Å sideways from a site of W, with 5 Se at 2.37 (×2), 2.39 (×2) and 2.62 Å and 2 W at 2.71 Å. From it, that site's other neighbours are 1 Se at 3.56 Å.", "Bader_charges_e": ["P +0.24"], "one_electron_levels_in_the_gap_eV": {"HSE06": ["0.45: filled, 65% on Se, 32% on W", "0.50: filled, 68% on W, 30% on Se", "1.80: empty, 55% on Se, 37% on W, 7% on P"], "r²SCAN+rVV10 with spin–orbit coupling": ["0.22 (×2): filled", "0.32 (×2): filled", "1.17 (×2): empty"]}, "charge_correction_eV": 0.74, "nearest_atoms": ["P 0.00 0.00 -0.23", "Se -2.11 -1.22 -1.20", "Se 0.91 -1.38 1.47", "Se -0.74 1.48 1.47", "Se 1.08 -1.46 -1.78", "Se -0.73 1.67 -1.78", "W 2.68 -0.40 -0.09", "W 1.00 2.52 -0.09", "Se -2.47 -1.43 1.89", "W -4.01 -0.40 0.12", "W -2.35 -3.28 0.12", "W -2.37 2.56 -0.06", "W 1.03 -3.33 -0.06", "Se 2.64 1.53 -1.75", "Se 2.60 1.50 1.59"]}, {"charge": -2, "method": "HSE06", "net_spin_μB": 1, "structure": "One P lies 0.71 Å sideways from a site of W, with 4 Se at 2.43 Å and 2 W at 2.75 Å. From it, that site's other neighbours are 2 Se at 3.12 Å.", "largest_moments_μB": ["W 0.34", "W 0.33", "Se 0.10", "Se 0.10", "W -0.10", "W -0.10"], "Bader_charges_e": ["P +0.26"], "one_electron_levels_in_the_gap_eV": {"HSE06": ["0.27: up, filled, 89% on Se, 9% on W", "0.34: up, filled, 51% on Se, 42% on W, 7% on P", "0.56: up, filled, 68% on W, 30% on Se", "1.10: up, filled, 56% on Se, 37% on W, 7% on P", "0.49: down, filled, 89% on Se, 9% on W", "0.54: down, filled, 59% on Se, 31% on W, 10% on P", "0.77: down, filled, 69% on W, 29% on Se", "1.76: down, empty, 51% on Se, 45% on W"], "r²SCAN+rVV10 with spin–orbit coupling": ["0.11: filled", "0.14: filled", "0.25: filled", "0.28: filled", "0.38: filled", "0.52: filled", "0.88: filled", "1.19: empty"]}, "charge_correction_eV": 3.02, "nearest_atoms": ["P 0.00 0.00 0.00", "Se 1.75 -0.26 1.67", "Se 1.75 -0.26 -1.67", "Se -1.75 -0.26 1.67", "Se -1.75 -0.26 -1.67", "Se 0.00 2.67 -1.62", "Se 0.00 2.67 1.62", "W 1.69 -2.17 0.00", "W -1.69 -2.17 0.00", "W -1.64 3.63 0.00", "W 1.64 3.63 0.00", "W 3.39 0.69 0.00", "W -3.39 0.69 0.00", "Se 0.00 -3.08 1.66", "Se 0.00 -3.08 -1.66"]}], "lowest_neutral_shapes_of_the_search": [{"method": "r²SCAN+rVV10, roughly, in the small cell", "above_the_lowest_eV": 0.0, "net_spin_μB": 1, "structure": "One P lies 0.24 Å along the normal and 0.77 Å sideways from a site of W, with 5 Se at 2.38 (×2), 2.39, 2.42 and 2.69 Å and 2 W at 2.71 Å. From it, that site's other neighbours are 1 Se at 3.58 Å."}, {"method": "r²SCAN+rVV10, roughly, in the small cell", "above_the_lowest_eV": 0.49, "net_spin_μB": 1, "structure": "One P lies on a site of W, with 6 Se at 2.48 (×4) and 2.51 (×2) Å."}, {"method": "r²SCAN+rVV10, roughly, in the small cell", "above_the_lowest_eV": 0.59, "net_spin_μB": 3, "structure": "One P lies 0.16 Å along the normal and 0.77 Å sideways from a site of W, with 4 Se at 2.38 (×2) and 2.44 (×2) Å and 2 W at 2.72 Å. From it, that site's other neighbours are 2 Se at 3.02 and 3.40 Å."}, {"method": "r²SCAN+rVV10, roughly, in the small cell", "above_the_lowest_eV": 2.18, "net_spin_μB": 1, "structure": "One W lies 0.07 Å from the sheet's middle plane, in a hollow, with 1 P at 2.36 Å, 6 Se at 2.48, 2.52, 2.59 (×2) and 2.62 (×2) Å and 2 W at 2.63 and 3.57 Å. One P lies 0.07 Å along the normal and 0.97 Å sideways from a site of W, with 4 Se at 2.29, 2.32, 2.54 and 2.72 Å and 3 W at 2.36, 2.54 and 2.64 Å. From it, that site's other neighbours are 2 Se at 3.30 Å. A site of W is empty, and around it Se–Se is 3.11, 3.21 (×2), 3.25 (×2), 3.37, 3.48, 3.53 and 3.64 Å, against 3.30 and 3.33 Å in the perfect sheet. Those two sites are 3.30 Å apart, in one plane of atoms."}], "run_times": ["r²SCAN+rVV10 single point in our DFT code (48 atoms): 18 s on 4 vCPUs (AMD EPYC).", "r²SCAN+rVV10 rough relaxations of the search, up to eight in turn, in our DFT code, 18 runs (48 atoms): 59 to 1,426 s each on 4 vCPUs (AMD EPYC 9755).", "relaxations with a learned potential, and not DFT (48 atoms): 3 s on one shared H100.", "relaxations with the learned potential PET-MAD, and not DFT (48 atoms): 102 s on 16 vCPUs (AMD EPYC).", "r²SCAN+rVV10 single point in our DFT code, 7 runs (108 atoms): 36 to 197 s each on 16 vCPUs (AMD EPYC, AMD EPYC 9755, Intel Xeon Platinum 8488C).", "r²SCAN+rVV10 relaxation in our DFT code, 12 runs (108 atoms): 110 to 435 s each on 16 vCPUs (AMD EPYC 9755, Intel Xeon 6975P-C, Intel Xeon Platinum 8488C).", "HSE06 single point in our DFT code (108 atoms): 14 s on one H200.", "HSE06 relaxation in our DFT code, 9 runs (108 atoms): 14 to 42 s each on one H100.", "HSE06 search for a lower electronic state in our DFT code, 5 runs (108 atoms): 42 to 67 s each on one H100.", "r²SCAN+rVV10 search for a lower electronic state in our DFT code, 5 runs (108 atoms): 390 to 1,484 s each on 16 vCPUs (AMD EPYC 9755, Intel Xeon 6975P-C, Intel Xeon Platinum 8488C).", "screened hybrid single point in our DFT code (108 atoms): 24 s on one H100.", "screened hybrid single point with a search for a lower electronic state in our DFT code, 5 runs (108 atoms): 62 to 116 s each on one H100.", "rev-vdW-DF2 single point in our DFT code (108 atoms): 27 s on 16 vCPUs (AMD EPYC).", "rev-vdW-DF2 relaxation with a search for a lower electronic state in our DFT code, 5 runs (108 atoms): 99 to 338 s each on 16 vCPUs (AMD EPYC 9755, Intel Xeon 6975P-C).", "r²SCAN+rVV10 spin–orbit single point in our DFT code (108 atoms): 14 s on one H100.", "r²SCAN+rVV10 spin–orbit single point with a search for a lower electronic state in our DFT code, 5 runs (108 atoms): 24 to 49 s each on one H100."]}